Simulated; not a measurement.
{"series": "A molecule breaks one of a surface atom's bonds (the etchant: HF; the proton's relay: none; the surface: amorphous Si₂N₂O with 1.7 NH₂, 3.4 OH and 3.4 NH per nm²; the site: 1; the bond: to *NH (a back bond); the atom's bonds to the solid: 3)", "what_changes": "the atom's end groups", "about": "These values are gathered from the members' own records, and the series may have further members that aren't given here. A pair of members is compared in the methods that have both. The methods disagree on it if two put it in opposite orders, each by more than any stated margin, and it's otherwise too close to tell if one is within that margin. Signs are counted likewise. A percentage is null where the mean size is within the margin. Agreement between methods doesn't show that they're right.", "quantities": [{"quantity": "the barrier from the lowest earlier minimum on the surface to the saddle, in eV", "methods_and_checks": ["Plane-wave PAW DFT on slabs in VASP 6.6.1, with no zero-point terms. A learned potential proposed the structures, r²SCAN+rVV10 converged them, and any other method is a single point on those. Where 17 saddles from the same search were set against experiments, mostly for small molecules on silicon and metals, r²SCAN+rVV10's energy from the gas was off by 0.38 eV on average (70% of their mean size), and too low in 16. Against seven measured activation energies of eliminations from silanes, halodisilanes and germanes in the gas, r²SCAN+rVV10 with zero-point terms was off by 0.18 eV on average (8%), and missed our mark on the changes between like reactions (0.28 eV off, or about 100% of their mean size). On those molecules ωB97M-V (7%) and CCSD(T) (5%) met our marks. The highest step of one atom's removal didn't predict the measured activation energies of eight whole etches of Si and SiO₂, and missed our mark. Three of those, all by halogens or their atoms, had a stage for which no path to a stable product was found, and the other five were off by 0.8 eV on average (about 80%). These checks, and any counts of repeated searches, are from calculations in our DFT code, another code. The quickest 26 of 28 steps that were searched afresh in both codes had the same sort of outcome, though in one a search found only a part of the path. Their r²SCAN+rVV10 barriers and other energies differed by a mean 0.018 eV (under 2%), and by at most 0.05 eV but for two reaction energies (0.13 and 0.28 eV), whose searches probably found different products. The other 2 weren't compared. RPBE has no dispersion term, so can put a state that dispersion binds, as it does a large adsorbed molecule, far too high. The methods' agreement is therefore also counted without it."], "members": [{"member": "(OH)", "note": "Its own record lists a doubt.", "r²SCAN+rVV10": 1.03, "HSE06-D3(BJ)": 1.08, "rev-vdW-DF2": 0.96, "RPBE": 0.92}, {"member": "F", "note": "Its own record lists a doubt.", "r²SCAN+rVV10": 1.27, "HSE06-D3(BJ)": 1.31, "rev-vdW-DF2": 1.2, "RPBE": 1.24}], "agreement": {"margin": 0.03, "all methods but RPBE": {"on_each_member's_sign": {"agree": 2, "disagree": 0}, "on_each_pair's_order": {"agree": 1, "disagree": 0}}, "all methods": {"on_each_member's_sign": {"agree": 2, "disagree": 0}, "on_each_pair's_order": {"agree": 1, "disagree": 0}}, "HSE06-D3(BJ) against r²SCAN+rVV10": {"on_each_member's_sign": {"agree": 2, "disagree": 0}, "on_each_pair's_order": {"agree": 1, "disagree": 0}, "mean_difference": 0.045, "mean_absolute_difference_as_percent_of_the_mean_size": 3.9, "mean_absolute_difference_in_changes_between_members_as_percent_of_their_mean_size": 4.2}, "rev-vdW-DF2 against r²SCAN+rVV10": {"on_each_member's_sign": {"agree": 2, "disagree": 0}, "on_each_pair's_order": {"agree": 1, "disagree": 0}, "mean_difference": -0.07, "mean_absolute_difference_as_percent_of_the_mean_size": 6.1, "mean_absolute_difference_in_changes_between_members_as_percent_of_their_mean_size": 0.0}, "RPBE against r²SCAN+rVV10": {"on_each_member's_sign": {"agree": 2, "disagree": 0}, "on_each_pair's_order": {"agree": 1, "disagree": 0}, "mean_difference": -0.07, "mean_absolute_difference_as_percent_of_the_mean_size": 6.1, "mean_absolute_difference_in_changes_between_members_as_percent_of_their_mean_size": 33.3}}}, {"quantity": "the largest rise on the whole way from the reactants to the products, any desorption included, in eV", "methods_and_checks": ["Plane-wave PAW DFT on slabs in VASP 6.6.1, with no zero-point terms. A learned potential proposed the structures, r²SCAN+rVV10 converged them, and any other method is a single point on those. Where 17 saddles from the same search were set against experiments, mostly for small molecules on silicon and metals, r²SCAN+rVV10's energy from the gas was off by 0.38 eV on average (70% of their mean size), and too low in 16. Against seven measured activation energies of eliminations from silanes, halodisilanes and germanes in the gas, r²SCAN+rVV10 with zero-point terms was off by 0.18 eV on average (8%), and missed our mark on the changes between like reactions (0.28 eV off, or about 100% of their mean size). On those molecules ωB97M-V (7%) and CCSD(T) (5%) met our marks. The highest step of one atom's removal didn't predict the measured activation energies of eight whole etches of Si and SiO₂, and missed our mark. Three of those, all by halogens or their atoms, had a stage for which no path to a stable product was found, and the other five were off by 0.8 eV on average (about 80%). These checks, and any counts of repeated searches, are from calculations in our DFT code, another code. The quickest 26 of 28 steps that were searched afresh in both codes had the same sort of outcome, though in one a search found only a part of the path. Their r²SCAN+rVV10 barriers and other energies differed by a mean 0.018 eV (under 2%), and by at most 0.05 eV but for two reaction energies (0.13 and 0.28 eV), whose searches probably found different products. The other 2 weren't compared. RPBE has no dispersion term, so can put a state that dispersion binds, as it does a large adsorbed molecule, far too high. The methods' agreement is therefore also counted without it."], "members": [{"member": "(OH)", "note": "Its own record lists a doubt.", "r²SCAN+rVV10": 1.03, "HSE06-D3(BJ)": 1.08, "rev-vdW-DF2": 0.96, "RPBE": 0.92}, {"member": "F", "note": "Its own record lists a doubt.", "r²SCAN+rVV10": 1.27, "HSE06-D3(BJ)": 1.31, "rev-vdW-DF2": 1.2, "RPBE": 1.24}], "agreement": {"margin": 0.03, "all methods but RPBE": {"on_each_member's_sign": {"agree": 2, "disagree": 0}, "on_each_pair's_order": {"agree": 1, "disagree": 0}}, "all methods": {"on_each_member's_sign": {"agree": 2, "disagree": 0}, "on_each_pair's_order": {"agree": 1, "disagree": 0}}, "HSE06-D3(BJ) against r²SCAN+rVV10": {"on_each_member's_sign": {"agree": 2, "disagree": 0}, "on_each_pair's_order": {"agree": 1, "disagree": 0}, "mean_difference": 0.045, "mean_absolute_difference_as_percent_of_the_mean_size": 3.9, "mean_absolute_difference_in_changes_between_members_as_percent_of_their_mean_size": 4.2}, "rev-vdW-DF2 against r²SCAN+rVV10": {"on_each_member's_sign": {"agree": 2, "disagree": 0}, "on_each_pair's_order": {"agree": 1, "disagree": 0}, "mean_difference": -0.07, "mean_absolute_difference_as_percent_of_the_mean_size": 6.1, "mean_absolute_difference_in_changes_between_members_as_percent_of_their_mean_size": 0.0}, "RPBE against r²SCAN+rVV10": {"on_each_member's_sign": {"agree": 2, "disagree": 0}, "on_each_pair's_order": {"agree": 1, "disagree": 0}, "mean_difference": -0.07, "mean_absolute_difference_as_percent_of_the_mean_size": 6.1, "mean_absolute_difference_in_changes_between_members_as_percent_of_their_mean_size": 33.3}}}, {"quantity": "the saddle's energy from the gas, in eV", "methods_and_checks": ["Plane-wave PAW DFT on slabs in VASP 6.6.1, with no zero-point terms. A learned potential proposed the structures, r²SCAN+rVV10 converged them, and any other method is a single point on those. Where 17 saddles from the same search were set against experiments, mostly for small molecules on silicon and metals, r²SCAN+rVV10's energy from the gas was off by 0.38 eV on average (70% of their mean size), and too low in 16. Against seven measured activation energies of eliminations from silanes, halodisilanes and germanes in the gas, r²SCAN+rVV10 with zero-point terms was off by 0.18 eV on average (8%), and missed our mark on the changes between like reactions (0.28 eV off, or about 100% of their mean size). On those molecules ωB97M-V (7%) and CCSD(T) (5%) met our marks. The highest step of one atom's removal didn't predict the measured activation energies of eight whole etches of Si and SiO₂, and missed our mark. Three of those, all by halogens or their atoms, had a stage for which no path to a stable product was found, and the other five were off by 0.8 eV on average (about 80%). These checks, and any counts of repeated searches, are from calculations in our DFT code, another code. The quickest 26 of 28 steps that were searched afresh in both codes had the same sort of outcome, though in one a search found only a part of the path. Their r²SCAN+rVV10 barriers and other energies differed by a mean 0.018 eV (under 2%), and by at most 0.05 eV but for two reaction energies (0.13 and 0.28 eV), whose searches probably found different products. The other 2 weren't compared. RPBE has no dispersion term, so can put a state that dispersion binds, as it does a large adsorbed molecule, far too high. The methods' agreement is therefore also counted without it."], "members": [{"member": "(OH)", "note": "Its own record lists a doubt.", "r²SCAN+rVV10": 0.15, "HSE06-D3(BJ)": 0.26, "rev-vdW-DF2": 0.14, "RPBE": 0.5}, {"member": "F", "note": "Its own record lists a doubt.", "r²SCAN+rVV10": 0.28, "HSE06-D3(BJ)": 0.41, "rev-vdW-DF2": 0.27, "RPBE": 0.67}], "agreement": {"margin": 0.03, "all methods but RPBE": {"on_each_member's_sign": {"agree": 2, "disagree": 0}, "on_each_pair's_order": {"agree": 1, "disagree": 0}}, "all methods": {"on_each_member's_sign": {"agree": 2, "disagree": 0}, "on_each_pair's_order": {"agree": 1, "disagree": 0}}, "HSE06-D3(BJ) against r²SCAN+rVV10": {"on_each_member's_sign": {"agree": 2, "disagree": 0}, "on_each_pair's_order": {"agree": 1, "disagree": 0}, "mean_difference": 0.12, "mean_absolute_difference_as_percent_of_the_mean_size": 55.8, "mean_absolute_difference_in_changes_between_members_as_percent_of_their_mean_size": 15.4}, "rev-vdW-DF2 against r²SCAN+rVV10": {"on_each_member's_sign": {"agree": 2, "disagree": 0}, "on_each_pair's_order": {"agree": 1, "disagree": 0}, "mean_difference": -0.01, "mean_absolute_difference_as_percent_of_the_mean_size": 4.7, "mean_absolute_difference_in_changes_between_members_as_percent_of_their_mean_size": 0.0}, "RPBE against r²SCAN+rVV10": {"on_each_member's_sign": {"agree": 2, "disagree": 0}, "on_each_pair's_order": {"agree": 1, "disagree": 0}, "mean_difference": 0.37, "mean_absolute_difference_as_percent_of_the_mean_size": 172.1, "mean_absolute_difference_in_changes_between_members_as_percent_of_their_mean_size": 30.8}}}, {"quantity": "the adsorption energy, in eV", "methods_and_checks": ["Plane-wave PAW DFT on slabs in VASP 6.6.1, with no zero-point terms. A learned potential proposed the structures, r²SCAN+rVV10 converged them, and any other method is a single point on those. Where 17 saddles from the same search were set against experiments, mostly for small molecules on silicon and metals, r²SCAN+rVV10's energy from the gas was off by 0.38 eV on average (70% of their mean size), and too low in 16. Against seven measured activation energies of eliminations from silanes, halodisilanes and germanes in the gas, r²SCAN+rVV10 with zero-point terms was off by 0.18 eV on average (8%), and missed our mark on the changes between like reactions (0.28 eV off, or about 100% of their mean size). On those molecules ωB97M-V (7%) and CCSD(T) (5%) met our marks. The highest step of one atom's removal didn't predict the measured activation energies of eight whole etches of Si and SiO₂, and missed our mark. Three of those, all by halogens or their atoms, had a stage for which no path to a stable product was found, and the other five were off by 0.8 eV on average (about 80%). These checks, and any counts of repeated searches, are from calculations in our DFT code, another code. The quickest 26 of 28 steps that were searched afresh in both codes had the same sort of outcome, though in one a search found only a part of the path. Their r²SCAN+rVV10 barriers and other energies differed by a mean 0.018 eV (under 2%), and by at most 0.05 eV but for two reaction energies (0.13 and 0.28 eV), whose searches probably found different products. The other 2 weren't compared. RPBE has no dispersion term, so can put a state that dispersion binds, as it does a large adsorbed molecule, far too high. The methods' agreement is therefore also counted without it."], "members": [{"member": "(OH)", "note": "Its own record lists a doubt.", "r²SCAN+rVV10": -0.88, "HSE06-D3(BJ)": -0.82, "rev-vdW-DF2": -0.82, "RPBE": -0.42}, {"member": "F", "note": "Its own record lists a doubt.", "r²SCAN+rVV10": -0.99, "HSE06-D3(BJ)": -0.91, "rev-vdW-DF2": -0.93, "RPBE": -0.57}], "agreement": {"margin": 0.03, "all methods but RPBE": {"on_each_member's_sign": {"agree": 2, "disagree": 0}, "on_each_pair's_order": {"agree": 1, "disagree": 0}}, "all methods": {"on_each_member's_sign": {"agree": 2, "disagree": 0}, "on_each_pair's_order": {"agree": 1, "disagree": 0}}, "HSE06-D3(BJ) against r²SCAN+rVV10": {"on_each_member's_sign": {"agree": 2, "disagree": 0}, "on_each_pair's_order": {"agree": 1, "disagree": 0}, "mean_difference": 0.07, "mean_absolute_difference_as_percent_of_the_mean_size": 7.5, "mean_absolute_difference_in_changes_between_members_as_percent_of_their_mean_size": 18.2}, "rev-vdW-DF2 against r²SCAN+rVV10": {"on_each_member's_sign": {"agree": 2, "disagree": 0}, "on_each_pair's_order": {"agree": 1, "disagree": 0}, "mean_difference": 0.06, "mean_absolute_difference_as_percent_of_the_mean_size": 6.4, "mean_absolute_difference_in_changes_between_members_as_percent_of_their_mean_size": 0.0}, "RPBE against r²SCAN+rVV10": {"on_each_member's_sign": {"agree": 2, "disagree": 0}, "on_each_pair's_order": {"agree": 1, "disagree": 0}, "mean_difference": 0.44, "mean_absolute_difference_as_percent_of_the_mean_size": 47.1, "mean_absolute_difference_in_changes_between_members_as_percent_of_their_mean_size": 36.4}}}, {"quantity": "the reaction energy, in eV", "methods_and_checks": ["Plane-wave PAW DFT on slabs in VASP 6.6.1, with no zero-point terms. A learned potential proposed the structures, r²SCAN+rVV10 converged them, and any other method is a single point on those. Where 17 saddles from the same search were set against experiments, mostly for small molecules on silicon and metals, r²SCAN+rVV10's energy from the gas was off by 0.38 eV on average (70% of their mean size), and too low in 16. Against seven measured activation energies of eliminations from silanes, halodisilanes and germanes in the gas, r²SCAN+rVV10 with zero-point terms was off by 0.18 eV on average (8%), and missed our mark on the changes between like reactions (0.28 eV off, or about 100% of their mean size). On those molecules ωB97M-V (7%) and CCSD(T) (5%) met our marks. The highest step of one atom's removal didn't predict the measured activation energies of eight whole etches of Si and SiO₂, and missed our mark. Three of those, all by halogens or their atoms, had a stage for which no path to a stable product was found, and the other five were off by 0.8 eV on average (about 80%). These checks, and any counts of repeated searches, are from calculations in our DFT code, another code. The quickest 26 of 28 steps that were searched afresh in both codes had the same sort of outcome, though in one a search found only a part of the path. Their r²SCAN+rVV10 barriers and other energies differed by a mean 0.018 eV (under 2%), and by at most 0.05 eV but for two reaction energies (0.13 and 0.28 eV), whose searches probably found different products. The other 2 weren't compared. RPBE has no dispersion term, so can put a state that dispersion binds, as it does a large adsorbed molecule, far too high. The methods' agreement is therefore also counted without it."], "members": [{"member": "(OH)", "note": "Its own record lists a doubt. It's to the lowest product found. The path's own is -1.09 eV in r²SCAN+rVV10.", "r²SCAN+rVV10": -1.3, "HSE06-D3(BJ)": -1.1, "rev-vdW-DF2": -1.09, "RPBE": -0.6}, {"member": "F", "note": "Its own record lists a doubt.", "r²SCAN+rVV10": -1.32, "HSE06-D3(BJ)": -1.12, "rev-vdW-DF2": -1.11, "RPBE": -0.69}], "agreement": {"margin": 0.03, "all methods but RPBE": {"on_each_member's_sign": {"agree": 2, "disagree": 0}, "on_each_pair's_order": {"agree": 0, "disagree": 0, "too_close_to_tell": 1}}, "all methods": {"on_each_member's_sign": {"agree": 2, "disagree": 0}, "on_each_pair's_order": {"agree": 0, "disagree": 0, "too_close_to_tell": 1}}, "HSE06-D3(BJ) against r²SCAN+rVV10": {"on_each_member's_sign": {"agree": 2, "disagree": 0}, "on_each_pair's_order": {"agree": 0, "disagree": 0, "too_close_to_tell": 1}, "mean_difference": 0.2, "mean_absolute_difference_as_percent_of_the_mean_size": 15.3, "mean_absolute_difference_in_changes_between_members_as_percent_of_their_mean_size": null}, "rev-vdW-DF2 against r²SCAN+rVV10": {"on_each_member's_sign": {"agree": 2, "disagree": 0}, "on_each_pair's_order": {"agree": 0, "disagree": 0, "too_close_to_tell": 1}, "mean_difference": 0.21, "mean_absolute_difference_as_percent_of_the_mean_size": 16.0, "mean_absolute_difference_in_changes_between_members_as_percent_of_their_mean_size": null}, "RPBE against r²SCAN+rVV10": {"on_each_member's_sign": {"agree": 2, "disagree": 0}, "on_each_pair's_order": {"agree": 0, "disagree": 0, "too_close_to_tell": 1}, "mean_difference": 0.665, "mean_absolute_difference_as_percent_of_the_mean_size": 50.8, "mean_absolute_difference_in_changes_between_members_as_percent_of_their_mean_size": null}}}]}